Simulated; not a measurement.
{"formula": "Mn2GaCrO6", "space_group": "P1", "property": "effective masses", "method": {"name": "r²SCAN+U without spin–orbit coupling or phonons, as the bare bands' conductivity masses, averaged over each edge's carriers at 300 K", "program": "The DFT code and BoltzTraP2 26.3.1"}, "notes": ["A carrier's mass is the harmonic mean over directions.", "The distance to the next band is the least at one k-point, among the states within 0.1 eV of the edge.", "The moments are held in their order, which a real crystal may have lost at 300 K. Another order, even of nearly the same energy, can halve or double a heavy mass.", "These masses can depend strongly on the U, and with the same U two codes differed by a quarter in one of our tests. Real carriers in such a crystal may hop as small polarons, which are left out.", "The remaining notes are on the crystal's structure and ground state.", "In our tests on oxides, the gap in r²SCAN with a U missed measured ones by 0.5 eV on average, and was about as often too wide as too narrow.", "r²SCAN+U can choose the wrong magnetic order, or give one to a crystal that really has none."], "caution": "Some of these results are doubtful; see the notes after them.", "structure": {"cell": {"a": 4.979, "b": 5.032, "c": 5.335, "alpha": 64.53, "beta": 62.24, "gamma": 61.12}, "sites": [["Mn", "1a", 0, 0, 0], ["Mn", "1a", 0.4931, 0.5001, 0.5108], ["Ga", "1a", 0.1933, 0.2104, 0.3911], ["Cr", "1a", 0.693, 0.7009, 0.9131], ["O", "1a", 0.097, 0.4226, 0.6952], ["O", "1a", 0.28, 0.9275, 0.1903], ["O", "1a", 0.4078, 0.8046, 0.6984], ["O", "1a", 0.5839, 0.308, 0.2033], ["O", "1a", 0.8065, 0.0842, 0.7201], ["O", "1a", 0.8879, 0.5874, 0.2214]], "relaxed_in": "r²SCAN+U (U = 1.7 eV on Mn and 1 eV on Cr)", "starting_structure": "a calculated one from the Alexandria database"}, "values": {"electron_mass_mₑ": 4.5, "electron_masses_by_direction_mₑ": {"at 21° from [1−1−1]": 3.9, "at 8° from [110]": 4.2, "at 15° from [01−1]": 5.9}, "electron_density_of_states_mass_mₑ": 6.3, "effective_density_of_conduction_states_at_300_K_per_cm3": 4e+20, "distance_to_the_next_conduction_band_of_its_spin_eV": 0.15, "hole_mass_mₑ": 6.5, "hole_masses_by_direction_mₑ": {"at 20° from [01−1]": 3.0, "at 14° from the normal to the bc plane": 14, "at 18° from c": 16}, "hole_density_of_states_mass_mₑ": 12, "effective_density_of_valence_states_at_300_K_per_cm3": 1e+21, "distance_to_the_next_valence_band_of_its_spin_eV": 0.08}, "ground_state": {"method": "r²SCAN+U", "program": "dft", "energy_above_hull_meV_per_atom": 60, "magnetic_order": "antiferromagnetic"}, "notes_on_the_results": {"notes": ["The gap of these bands, 1.15 eV, is well under HSE06's, 2.57, but HSE06 can overstate the gaps of such compounds, so either may be the nearer.", "The magnetic cell is twice as large as the crystal's primitive cell. That folds the bands, so the next band can be the same one, brought from another wavevector.", "The remaining notes are on the crystal's structure and ground state.", "In rougher runs, whose k-points may differ, another magnetic order has nearly the lowest one's energy, and a gap in r²SCAN+U that is about 0.7 eV narrower."], "on_the_method": {"known_error": "We have no test on magnets or on bands as narrow as its electrons' and holes', whose masses depend strongly on the functional and the U, and whose real carriers often hop as small polarons."}}, "run_times": {"this_property": ["r²SCAN+U single point with band energies, 6 runs (20 atoms, 192 k-points, spin-polarised): from 34 s (bands at 2 k-points) to 1.7 min (bands at 302 k-points) on 16 vCPUs (AMD EPYC), summing to 7.1 min.", "BoltzTraP2, band interpolation and Boltzmann transport (20 atoms, 8 bands, 681 irreducible k-points): 18 s on 4 vCPUs (AMD EPYC).", "Together these used 1.9 vCPU-hours."]}}